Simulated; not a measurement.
{"what": "The least recoil energy that knocks Br off a surface, as in sputtering and in the ion step of plasma atomic layer etching", "surface": "bare monoclinic HfO₂(-111), then modified (added HBr: 1 in the cell, or 0.8 per nm²)", "kick": "It's given to the Br atom, along the outward normal.", "series": "Other records change the material, its ending, the modifier, its coverage, the kicked atoms or the angle.", "method": "Born–Oppenheimer molecular dynamics in plane-wave PAW DFT, with r²SCAN in VASP, a cutoff of 400 eV and no dipole correction. It has Γ alone, Gaussian smearing of 0.08 eV, whose free energy it follows, and the PAW files Br, H, Hf_pv and O.", "search": "The kicked atoms are given one common velocity, and the rest start still, at 0 K. Velocity Verlet moves them on VASP's forces, with no thermostat and a time step that keeps each move under about 0.1 Å. As bonds stretch, the electrons are solved again from spin-polarised starts, and a lower state is taken. A trial near the threshold then goes back to about where that state became the lower. The energy that it still gains is added to the outward motion of the kicked atoms and their ligands. A trial ends once the leading atom has turned back, or has come clear, with whatever it carries, by 2.5 Å more than the covalent radii's sum and at least 4 Å, or by 0.8 Å less once it's over the whole slab and pulled by under 0.2 eV/Å. One that does neither in 1.6 ps or 700 steps, or that nears the slab's next image, counts as not leaving. One that is clear counts as leaving if it has energy to spare. That is its kinetic energy along the normal, less the binding that remains and the numerical drift of the total energy, of which a hot molecule, or one with atoms that weren't kicked, is charged only its rise's share. The binding comes from the slab and the fragment calculated apart, each neutral and as it stands. Kicks are tried until one that takes it off and one that doesn't lie within 6%. That assumes that a stronger kick never does less, which can fail where the atom runs into others or can take them with it. Where that seemed likely, a weaker kick was tried too.", "limits": "This is one site and one direction, and counts only the first flight. What leaves is taken to be neutral, and the electrons stay in their lowest state that was found. Their total spin is free to change, which a real flight may be too quick for, and would then cost more. There are no vibrations, which would spread the threshold, and no spin–orbit coupling, which would lower it for a heavy open-shell atom. It isn't the ion energy at which sputtering begins, since an ion passes on only part of its energy, and that has to be turned outwards.", "check_against_measurements": "Three thresholds in r²SCAN were checked against electron-beam damage. A threshold's largest part is the energy to free an atom, which was checked by 24 elements' cohesive energies, without zero-point or spin–orbit terms. In r²SCAN those are a mean of 0.36 eV (6%) off, and the differences between elements 0.51 eV (25%), of which 94% have the right sign. The three thresholds meet the marks that were set beforehand, and those differences miss theirs, of 20%. Neither check has a surface of this sort, so it's unchecked.", "slab": "Hf₃₆BrHO₇₂, over 131 Å². The slab was cut from the bulk crystal, with 3 trilayers, of which the lowest is held. Its back is bare and relaxed. The modified layer is the lowest, in r²SCAN+rVV10 in our DFT code, of those that learned potentials proposed after 4,821 trial structures. A plasma leaves a layer that is less ordered, and often thicker. Its lattice is r²SCAN+rVV10's, from our DFT code. Its free atoms were relaxed in r²SCAN in VASP, to a largest force of 0.02 eV/Å.", "threshold_in_r²SCAN": {"eV": 5.49, "between_eV": [5.302, 5.594], "found": "where the spare energy vanishes, by interpolation", "the_Br_leaves_just_above_it_as": "Br", "ratio_to_the_frozen_removal_energy": 1.09}, "doubts": ["Some of these results are doubtful; see the notes after them."], "the_kicked_atoms": {"about": "In r²SCAN, before the kick. Bonds are judged by distance, up to 1.25 times the covalent radii's sum, but none is counted between a compound's cations, and only one for an H on a non-metal. Bader's charges scatter by about 0.1 e between like atoms.", "kicked_mass_Da": 79.9, "depth_of_the_Br_under_the_highest_atom_Å": 0.0, "bonds_to_the_rest_Å": {"Br–Hf": [2.72, 3.46, 3.57]}, "Bader_charges_e": {"the_kicked_Br": -0.7, "mean_of_the_atoms_that_hold_it": {"Hf": 2.61}}, "the_slab's_gap_on_these_k_points_eV": 4.41}, "frozen_removal_energy": {"about": "The energy to take the kicked atoms far away with every atom frozen, theirs and the slab's, as single points on the r²SCAN structure. The slab and the free atoms are each neutral, and each the lowest that a few starting spins led to. The other methods start from r²SCAN's electronic states, and only rVV10 has long-range dispersion. Nothing relaxes, so it's more than a desorption energy.", "eV": {"r²SCAN": 5.05, "r²SCAN+rVV10": 5.2, "PBEsol": 5.07, "RPBE": 4.48, "HSE06": 4.9}, "the_methods": "agree that it costs energy", "spread_eV": 0.72, "spread_%_of_r²SCAN's": 14.2, "moments_in_r²SCAN_μB": {"free Br": 1, "the slab that is left": 1.0}}, "trials_in_r²SCAN": [{"kick_eV": 5.302, "outcome": "Br comes clear, but would fall back", "after_fs": 97, "steps_calculated": 65, "highest_rise_Å": 2.83, "kinetic_energy_along_the_normal_eV": 2.31, "binding_that_remains_eV": 2.45, "spare_eV": -0.19, "drift_of_the_total_energy_%_of_the_kick": 0.9}, {"kick_eV": 5.594, "outcome": "Br leaves", "after_fs": 94, "steps_calculated": 63, "highest_rise_Å": 2.85, "kinetic_energy_along_the_normal_eV": 2.59, "binding_that_remains_eV": 2.43, "spare_eV": 0.1, "drift_of_the_total_energy_%_of_the_kick": 0.9}, {"kick_eV": 5.902, "outcome": "Br leaves", "after_fs": 90, "steps_calculated": 60, "highest_rise_Å": 2.83, "kinetic_energy_along_the_normal_eV": 2.9, "binding_that_remains_eV": 2.44, "spare_eV": 0.41, "drift_of_the_total_energy_%_of_the_kick": 0.9}, {"kick_eV": 7.37, "outcome": "Br leaves", "after_fs": 78, "steps_calculated": 52, "highest_rise_Å": 2.86, "kinetic_energy_along_the_normal_eV": 4.33, "binding_that_remains_eV": 2.41, "spare_eV": 1.86, "drift_of_the_total_energy_%_of_the_kick": 0.7}], "the_slowest_flight_that_left": {"about": "In r²SCAN, after the kick of 5.594 eV. The rise, the kinetic energy and the pull are along the normal, for the centre of mass of the kicked atoms with any ligands that hung on them, less any that have broken away. Their moment is that within the PAW spheres, which hold only part of it.", "columns": ["fs", "rise_Å", "kinetic_energy_eV", "the_cell's_potential_energy_eV", "pull_back_eV_per_Å", "moment_μB"], "rows": [[14.8, 0.53, 5.07, 0.51, 1.47, 0.0], [29.8, 1.04, 4.31, 1.23, 1.43, 0.0], [44.8, 1.5, 3.71, 1.8, 1.16, 0.0], [62.8, 2.02, 3.18, 2.33, 0.9, 0.0], [80.8, 2.51, 2.8, 2.73, 0.69, 0.0]], "hardest_pull_eV_per_Å": 1.54, "at_a_rise_of_Å": 0.69, "as_Br_comes_clear": {"angle_from_the_normal_deg": 2, "kinetic_energy_of_its_sideways_motion_eV": 0.0, "kinetic_energy_of_the_slab_eV": 0.11, "largest_move_of_an_atom_of_the_slab_Å": 0.47}}, "least_energy_of_a_particle_that_could_give_the_kick": {"about": "By the kinematics of one elastic head-on collision, from the r²SCAN threshold. They hold only for one direct hit from behind the atom, as by an electron that has crossed a thin foil, and aren't thresholds for a plasma's ions.", "an_ion_eV": {"He": 30.2, "Ne": 8.53, "Ar": 6.18, "Kr": 5.49, "Xe": 5.84}, "an_electron_keV": 171.0}, "tests_of_the_method": {"The frozen removal energy in r²SCAN on a shifted 2×2 mesh": {"eV": 5.06, "difference_eV": 0.01, "difference_%": 0.2}, "The whole search in PBEsol, on the slab relaxed in it at the same lattice": {"eV": 5.28, "difference_eV": -0.21, "difference_%": -3.9, "between_eV": [5.056, 5.334]}, "The whole search in RPBE, on the slab relaxed in it at the same lattice": {"eV": 4.72, "difference_eV": -0.77, "difference_%": -14.0, "between_eV": [4.594, 4.847]}}, "structure": {"about": "In Å, with atoms counted from 0.", "cell": [[11.87, 0.0, 0.0], [-4.945, 11.033, 0.0], [0.0, 0.0, 23.9]], "symbols": ["O", "O", "O", "O", "O", "O", "O", "O", "O", "Hf", "Hf", "Hf", "O", "O", "O", "Hf", "Hf", "Hf", "Hf", "Hf", "Hf", "O", "O", "O", "Hf", "Hf", "Hf", "O", "O", "O", "O", "O", "O", "O", "O", "O", "O", "O", "O", "O", "O", "O", "O", "O", "O", "Hf", "Hf", "Hf", "O", "O", "O", "Hf", "Hf", "Hf", "Hf", "Hf", "Hf", "O", "O", "O", "Hf", "Hf", "Hf", "O", "O", "O", "O", "O", "O", "O", "O", "O", "O", "O", "O", "O", "O", "O", "O", "O", "O", "Hf", "Hf", "Hf", "O", "O", "O", "Hf", "Hf", "Hf", "Hf", "Hf", "Hf", "O", "O", "O", "Hf", "Hf", "Hf", "O", "O", "O", "O", "O", "O", "O", "O", "O", "H", "Br"], "positions": [[-3.286, 10.529, 2.0], [2.319, 6.852, 2.0], [7.924, 3.174, 2.0], [4.985, 4.093, 2.448], [10.59, 0.416, 2.448], [-0.62, 7.771, 2.448], [4.385, 0.5, 2.553], [5.045, 7.855, 2.553], [-1.22, 4.177, 2.553], [-1.768, 9.662, 2.904], [3.837, 5.984, 2.904], [9.442, 2.306, 2.904], [2.559, 4.306, 2.949], [8.164, 0.628, 2.949], [-3.046, 7.983, 2.949], [3.79, 2.556, 3.16], [4.451, 9.911, 3.16], [-1.815, 6.234, 3.16], [0.645, 3.773, 3.445], [6.25, 0.095, 3.445], [6.91, 7.45, 3.445], [1.771, 1.988, 3.136], [2.431, 9.343, 3.136], [8.036, 5.665, 3.136], [0.579, 0.316, 3.425], [1.239, 7.671, 3.425], [6.844, 3.994, 3.425], [5.826, 2.098, 3.943], [6.486, 9.454, 3.943], [0.221, 5.776, 3.943], [0.09, 9.564, 4.154], [5.695, 5.886, 4.154], [-0.571, 2.208, 4.154], [-2.697, 10.416, 4.492], [2.908, 6.738, 4.492], [8.513, 3.06, 4.492], [3.734, 2.9, 5.128], [4.399, 10.244, 5.123], [-1.863, 6.582, 5.115], [1.035, 3.854, 5.491], [6.638, 0.172, 5.492], [7.293, 7.54, 5.489], [0.229, 0.268, 5.722], [0.888, 7.625, 5.729], [6.491, 3.948, 5.73], [5.479, 2.035, 6.018], [6.143, 9.376, 6.023], [-0.103, 5.698, 6.03], [4.218, 0.429, 6.183], [4.873, 7.784, 6.2], [-1.385, 4.106, 6.172], [0.366, 9.598, 6.27], [5.978, 5.928, 6.279], [-0.285, 2.245, 6.261], [-2.671, 10.905, 6.479], [2.931, 7.176, 6.487], [8.546, 3.55, 6.488], [-1.558, 9.031, 6.584], [4.046, 5.348, 6.563], [9.644, 1.675, 6.558], [2.755, 3.774, 6.761], [8.383, 0.098, 6.715], [-2.837, 7.432, 6.716], [1.765, 1.845, 7.036], [2.437, 9.176, 7.041], [8.027, 5.525, 7.026], [1.628, 5.601, 7.266], [7.224, 1.925, 7.254], [-3.984, 9.288, 7.261], [4.508, 2.88, 7.627], [5.186, 10.256, 7.616], [-1.14, 6.523, 7.592], [0.452, 10.139, 8.28], [6.031, 6.436, 8.282], [-0.262, 2.731, 8.259], [-2.346, 10.924, 8.584], [3.231, 7.256, 8.627], [8.839, 3.564, 8.587], [2.408, 3.707, 8.848], [8.033, 0.0, 8.791], [-3.152, 7.383, 8.817], [1.4, 1.831, 9.333], [2.172, 9.07, 9.194], [7.681, 5.466, 9.327], [0.249, 0.134, 9.575], [0.81, 7.549, 9.318], [6.519, 3.768, 9.598], [2.034, 5.718, 9.447], [7.621, 1.995, 9.299], [-3.6, 9.366, 9.306], [4.501, 3.219, 9.582], [5.156, 10.604, 9.575], [-1.129, 6.904, 9.54], [5.73, 1.423, 9.857], [6.388, 8.852, 9.856], [0.081, 5.188, 9.759], [-0.6, 10.863, 9.777], [5.092, 7.136, 9.902], [-1.192, 3.51, 9.831], [-1.709, 9.019, 10.207], [4.057, 5.195, 10.016], [9.486, 1.602, 10.176], [3.278, 1.665, 10.272], [3.965, 9.086, 10.231], [-2.333, 5.362, 10.279], [0.32, 2.639, 10.742], [1.004, 9.9, 10.818], [6.633, 6.285, 10.762], [0.942, 9.258, 11.541], [2.318, 6.788, 11.932]], "held_atoms": [0, 1, 2, 3, 4, 5, 6, 7, 8, 9, 10, 11, 12, 13, 14, 15, 16, 17, 18, 19, 20, 21, 22, 23, 24, 25, 26, 27, 28, 29, 30, 31, 32, 33, 34, 35], "kicked_atoms": [109], "direction_of_the_kick": [0, 0, 1], "moves_of_over_0.2_Å_by_the_end_of_the_trial_at_5.594_eV": {"O 85": [0.12, -0.04, 0.45], "O 100": [-0.16, 0.09, 0.21], "H 108": [0.07, 0.2, 0.1], "Br 109": [-0.04, 0.0, 2.85]}}, "notes_on_the_results": {"doubts": ["At 5.594 eV, Br came clear with no moment, though it has an odd number of electrons when neutral. So it's probably an ion there, and the binding that remains, 2.43 eV (43% of the kick), includes the cost of making it neutral. As an ion, it may leave after a weaker kick."]}, "run_times": ["r²SCAN relaxation in VASP (110 atoms): 963 s on 32 vCPUs (AMD EPYC).", "single point in VASP (r²SCAN), 8 runs (109 to 110 atoms): 134 to 1,106 s each on 32 vCPUs (AMD EPYC, Intel Xeon).", "single points of a free atom or molecule in VASP, in several spin states (r²SCAN) (1 atoms): 54 s on 16 vCPUs (AMD EPYC).", "a leg of a r²SCAN trajectory in VASP, 5 runs (110 atoms): 216 to 4,536 s each on 32 vCPUs (AMD EPYC, Intel Xeon).", "PBEsol relaxation in VASP (110 atoms): 505 s on 32 vCPUs (AMD EPYC).", "a leg of a PBEsol trajectory in VASP, 3 runs (110 atoms): 2,280 to 2,515 s each on 32 vCPUs (AMD EPYC, Intel Xeon).", "single point in VASP (PBEsol), 3 runs (109 atoms): 355 to 497 s each on 32 vCPUs (AMD EPYC, Intel Xeon).", "single points of a free atom or molecule in VASP, in several spin states (PBEsol) (1 atoms): 64 s on 16 vCPUs (AMD EPYC).", "RPBE relaxation in VASP (110 atoms): 1,761 s on 32 vCPUs (AMD EPYC).", "a leg of a RPBE trajectory in VASP, 3 runs (110 atoms): 1,158 to 2,085 s each on 32 vCPUs (AMD EPYC).", "single point in VASP (RPBE), 3 runs (109 atoms): 165 to 256 s each on 32 vCPUs (AMD EPYC).", "single points of a free atom or molecule in VASP, in several spin states (RPBE) (1 atoms): 19 s on 16 vCPUs (Intel Xeon).", "single points in VASP (r²SCAN, r²SCAN+rVV10, PBEsol, RPBE), 2 runs (109 to 110 atoms): 452 to 614 s each on 32 vCPUs (AMD EPYC).", "single points of a free atom or molecule in VASP, in several spin states (r²SCAN, r²SCAN+rVV10, PBEsol, RPBE) (1 atoms): 83 s on 16 vCPUs (AMD EPYC).", "r²SCAN single point in VASP, with Bader's charges by critic2 (110 atoms): 178 s on 32 vCPUs (Intel Xeon).", "single points in VASP (r²SCAN, HSE06), 2 runs (109 to 110 atoms): 777 to 2,381 s each on 32 vCPUs (AMD EPYC, Intel Xeon).", "single points of a free atom or molecule in VASP, in several spin states (r²SCAN, HSE06) (1 atoms): 62 s on 16 vCPUs (Intel Xeon)."]}